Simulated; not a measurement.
{"subject": "Segregation of P to the coincidence interface of Mo(110) with TiN(001)", "series": ["Guests at the coincidence interface of Mo(110) with TiN(001), in which the guest changes", "P at the interfaces of Mo (bcc), in which the other material or the faces that meet changes"], "method": "Plane-wave PAW r²SCAN, at a cutoff of 510 eV, with no spin–orbit coupling, zero-point energy or entropy. The periodic cell has 150 sites and one guest for every 0.84 nm² of the interface, 8.2 Å from its images. Its size is fixed, and its second interface, whose atoms are held, is 13.4 Å away across the Mo. The learned potential PET-MAD proposed forms at the interface from 70 starts. r²SCAN relaxed 6 of those forms, mostly the likeliest to be lowest. The perfect crystal, in a cell of 128 sites, was searched likewise. The starts had the guest both on sites and in holes, and an atom that it replaces goes to the perfect crystal. A guest beside a vacancy wasn't tried, and a large one may lie lower there. Nor was it tried on the sites of the TiN or inside that, where it may lie lower. Relaxations ran to 0.015 eV/Å, looser than the program's default, on 5 k-points with a Gaussian smearing of 0.25 eV. Each energy is a single point on 30 k-points, at a smearing of 0.15 eV, with a search for lower electronic states, extrapolated to no smearing. In those the program solves a few k-points and interpolates to the rest, which isn't its default, and the search's trials take a coarser mesh. The other cells' meshes are about as dense. The other methods are such single points on r²SCAN's lowest structures, scaled to their own volume of Mo: PBEsol (480 eV, lengths × 0.9932) and RPBE (480 eV, lengths × 1.008). Neighbours are an element's atoms up to 1.25 times as far as its nearest. A segregation energy is a form's energy less that of the guest's lowest form in the perfect crystal, so a negative one means that the interface binds it. Whether the guest would dissolve or precipitate isn't tested.", "known_errors": "In our tests on 6 cases at interfaces, twice the area moved the lowest segregation energy by 0.04 eV on average (8% of the mean size, and at most 0.11 eV), and the change in the work of separation by 0.07 eV on average (8% of the mean size, and at most 0.18 eV). Harder searches on other potentials found a form over 0.05 eV lower, in the bulk or at the interface, in none of 20 random cases, and on the faces in 4 of 20. None of those tests had a compound wire or SiO2. ", "lab_check": "Too few measurements could be compared to pass or fail our segregation energies at interfaces. Against the only one, a loosely measured enthalpy at Al's interface with Al₂O₃, r²SCAN bound the guest too weakly, by 57% of the measured size.", "clean_interface": {"method": "r²SCAN", "surface_cells_of_wire_and_partner": [12, 10], "angle_between_their_shortest_lattice_vectors_deg": 26.2, "wire_strain_percent": 0, "partner_principal_strains_percent": [-1.9, -4.1], "wire_thickness_A": 13.4, "partner_thickness_A": 8.8, "wire_atoms_in_a_full_layer": 12, "wire_atoms_added_at_the_interface": -2, "wires_outer_layers": [{"atoms": 10, "spacing_from_the_partners_first_layer_A": 2.15}], "pairs_across_the_interface": {"Mo-N": {"shortest_A": 2.19, "within_2.7_A": {"pairs_per_nm2": 11.9, "mean_A": 2.21}}, "Mo-Ti": {"shortest_A": 2.7, "within_3.77_A": {"pairs_per_nm2": 47.5, "mean_A": 2.96}}}, "parted_face": "The faces keep the interface's own arrangement or number of atoms, so they aren't both perfect.", "work_of_adhesion_against_a_perfect_face_J_m2": 2.2, "work_of_parting_one_layer_within_the_wire_J_m2": 5.0, "found_by": "learned potentials' searches over translations and the number of the wire's atoms, with the lowest forms relaxed in r²SCAN. The orientation and termination were chosen, and the interface was kept sharp."}, "in_the_perfect_crystal": [{"form": "in place of Mo", "r²SCAN": {"site_without_the_guest": {"neighbours": "14 Mo at a mean 2.91 Å", "Voronoi_volume_A3": 15.6}, "guest_to_neighbours_A": {"Mo": [2.72, 2.72, 2.72, 2.72, 2.72, 2.72, 2.72, 2.72, 3.14, 3.14, 3.14, 3.14, 3.14, 3.14]}, "guest_Voronoi_volume_A3": 15.5, "largest_move_of_the_host_A": 0.01, "guest_Bader_charge_e": -1.03}}], "at_the_interface": [{"form": "interstitial, 1.7 Å from the plane", "such_places_per_nm2": 1.19, "r²SCAN": {"nearest_site_of_the_clean_cell_A": 2.15, "guest_to_neighbours_A": {"Mo": [2.39, 2.39, 2.4, 2.4, 2.48, 2.48, 2.77, 2.77], "Ti": [2.52]}, "guest_Voronoi_volume_A3": 12.2, "largest_move_of_the_host_A": 0.25, "guest_Bader_charge_e": -1.39, "segregation_energy_eV": -2.97}}, {"form": "interstitial, 1.7 Å from the plane", "such_places_per_nm2": 2.37, "r²SCAN": {"nearest_site_of_the_clean_cell_A": 1.95, "guest_to_neighbours_A": {"Mo": [2.36, 2.36, 2.41, 2.47, 2.48, 2.49, 2.64], "Ti": [2.53]}, "guest_Voronoi_volume_A3": 12.3, "largest_move_of_the_host_A": 0.43, "guest_Bader_charge_e": -1.38, "segregation_energy_eV": -2.63}}, {"form": "interstitial, 1.6 Å from the plane", "such_places_per_nm2": 2.37, "r²SCAN": {"nearest_site_of_the_clean_cell_A": 1.49, "guest_to_neighbours_A": {"Mo": [2.34, 2.36, 2.41, 2.43, 2.46, 2.52, 2.55], "Ti": [2.51]}, "guest_Voronoi_volume_A3": 12.2, "largest_move_of_the_host_A": 0.88, "guest_Bader_charge_e": -1.36, "segregation_energy_eV": -1.92}}, {"form": "interstitial, 1.6 Å from the plane", "such_places_per_nm2": 1.19, "r²SCAN": {"nearest_site_of_the_clean_cell_A": 1.83, "guest_to_neighbours_A": {"Mo": [2.35, 2.35, 2.38, 2.38, 2.51, 2.52], "Ti": [2.42]}, "guest_Voronoi_volume_A3": 12.6, "largest_move_of_the_host_A": 0.52, "guest_Bader_charge_e": -1.32, "segregation_energy_eV": -1.9}}, {"form": "interstitial, 1.6 Å from the plane", "such_places_per_nm2": 2.37, "r²SCAN": {"nearest_site_of_the_clean_cell_A": 1.8, "guest_to_neighbours_A": {"Mo": [2.32, 2.33, 2.34, 2.46, 2.48, 2.5], "Ti": [2.44]}, "guest_Voronoi_volume_A3": 12.5, "largest_move_of_the_host_A": 0.53, "guest_Bader_charge_e": -1.3, "segregation_energy_eV": -1.64}}, {"form": "in place of Mo, 1.5 Å from the plane", "such_places_per_nm2": 2.37, "r²SCAN": {"site_without_the_guest": {"neighbours": "1 N at a mean 2.22 Å, 7 Mo at a mean 2.87 Å and 4 Ti at a mean 2.95 Å", "Voronoi_volume_A3": 16.0}, "guest_off_that_site_A": 1.13, "guest_to_neighbours_A": {"Mo": [2.43, 2.43, 2.45, 2.47, 2.6, 2.62], "Ti": [2.48], "N": [3.07, 3.3, 3.45, 3.7]}, "guest_Voronoi_volume_A3": 14.9, "largest_move_of_the_host_A": 0.21, "guest_Bader_charge_e": -1.18, "segregation_energy_eV": -1.44}}], "lowest_form": {"segregation_energy_eV": {"r²SCAN": -2.97, "PBEsol": -2.87, "RPBE": -2.79}, "agreement": "The methods agree on the sign. In r²SCAN, PBEsol and RPBE the interface binds the guest. They span 0.18 eV, or 6% of the largest."}, "cohesion": {"method": "The cell is parted between its two materials by 13 Å of vacuum, with a dipole correction, and relaxed. The change in the work of separation is the guest's energy on the faces less that in its lowest form at the interface (Rice and Wang's measure), so a positive one strengthens it and a negative one embrittles it. This is ideal brittle parting, with no plasticity, and it matters only as far as the guest gathers there. r²SCAN relaxed 3 of the potential's forms on the faces. The two materials stay joined at the cell's second interface.", "lab_check": "This sort missed its lab check, of the sign of a guest's effect on adhesion. With the guest in the lowest form that counted on either face, r²SCAN (in some cases r²SCAN+rVV10) had the right sign in 12 of 13 cases where it lowers a measured adhesion, and in 6 of 11 where it raises one (3 of 11 before we found values on oxides' faces unsound, and stopped counting them). With the guest kept on the wire's face those were 9 of 13 and 9 of 11. Most of the measurements are loose, and a bare face can be far more reactive than a real one.", "doubts": ["Some of these results are doubtful; see the notes after them."], "with_the_guest_on_the_face_of_the_wire": {"form": "added, 0.3 Å beneath the outermost plane of the face of Mo, though open to the vacuum", "r²SCAN": {"guest_to_neighbours_A": {"Mo": [2.55, 2.55, 2.66, 2.66, 2.7, 2.7, 2.99, 2.99]}, "largest_move_of_the_host_A": 0.25, "guest_Bader_charge_e": -1.14, "change_in_work_function_eV": 0.09, "segregation_energy_eV": -3.77}, "change_in_work_of_separation_eV_per_guest": {"r²SCAN": -0.79, "PBEsol": -0.65, "RPBE": -0.65}, "at_this_coverage": {"r²SCAN": {"J_m2": -0.15, "percent_of_the_clean_work": -5.1}}, "agreement": "The methods agree on the sign. In r²SCAN, PBEsol and RPBE it lowers the work of separation of the interface. They span 0.14 eV, or 18% of the largest."}, "with_the_guest_on_the_face_of_the_other_material": {"form": "added, 1.6 Å beyond the outermost plane of the face of TiN", "r²SCAN": {"guest_to_neighbours_A": {"N": [1.77]}, "largest_move_of_the_host_A": 0.19, "guest_Bader_charge_e": -0.17, "change_in_work_function_eV": 0.68, "segregation_energy_eV": 0.04}, "change_in_work_of_separation_eV_per_guest": {"r²SCAN": 3.01, "PBEsol": 3.33, "RPBE": 2.97}, "at_this_coverage": {"r²SCAN": {"J_m2": 0.57, "percent_of_the_clean_work": 19.3}}, "agreement": "The methods agree on the sign. In r²SCAN, PBEsol and RPBE it raises the work of this parting, which isn't the easiest. They span 0.36 eV, or 11% of the largest."}, "notes_on_the_results": {"doubts": ["So its faces are metastable, and the value of a guest that disturbs them is unsure by up to about 1.6 eV."]}}, "structure": {"about": "The lowest form at the interface, relaxed in r²SCAN, in Å, from the guest outwards. The interface is normal to z.", "cell": [[8.186, 0.0, 0.0], [1.819, 10.29, 0.0], [0.0, 0.0, 22.202]], "atoms": "P 0.00 0.00 0.00; Mo -0.34 2.27 0.67; Mo 0.34 -2.27 0.67; Mo 0.96 1.35 -1.74; Mo -0.97 -1.35 -1.74; Mo 2.42 0.10 0.55; Mo -2.42 -0.09 0.56; Ti 0.00 0.00 2.52; Mo 1.81 -1.30 -1.65; Mo -1.81 1.30 -1.65; N 2.06 0.01 2.73; N -2.06 -0.01 2.73; N 0.07 -2.06 2.77; N -0.07 2.05 2.78; Mo 0.00 0.00 -3.89; Ti -2.01 -2.06 2.72; Ti 2.01 2.06 2.72; Ti -2.11 2.08 2.75; Ti 2.11 -2.08 2.75; Mo -3.64 -1.26 -1.63; Mo 3.64 1.27 -1.63; Mo -0.02 -3.89 -1.59; Mo 0.02 3.89 -1.59; Mo 1.70 4.06 0.68; Mo -1.70 -4.06 0.68; Mo 2.73 -0.01 -3.86; Mo 0.91 -2.59 -3.85; Mo -0.91 2.59 -3.85; Mo -2.73 0.01 -3.86; N 0.00 0.00 4.80; Ti 4.09 0.00 2.73; Mo -4.29 -2.40 0.58; Mo 4.30 2.40 0.58; Mo 2.74 -3.82 -1.62; Mo -2.74 3.82 -1.63; Mo -1.99 4.55 0.70; Mo -1.83 -2.59 -3.89; Mo 1.82 2.59 -3.89; Ti -0.10 4.14 2.83; Ti 0.10 -4.14 2.83; Mo 1.99 -4.55 0.70; Mo -2.82 -3.88 -1.65; Mo 2.81 3.88 -1.65; Ti -2.05 -0.01 4.87; Ti 2.05 0.01 4.87; Ti 0.05 -2.04 4.88; Ti -0.05 2.04 4.88; N 4.05 2.07 2.78; N -4.05 -2.07 2.78; N 1.95 4.09 2.84; N -1.95 -4.10 2.84; N -2.13 4.14 2.86; N 2.13 -4.14 2.86; N 2.00 2.05 4.86; N -2.00 -2.06 4.86; N 2.09 -2.06 4.90; N -2.09 2.06 4.90; Mo 3.62 -2.57 -3.86; Mo -3.62 2.57 -3.86; Mo 0.91 1.29 -6.09; Mo -0.91 -1.29 -6.09; N 4.09 0.00 4.87; Ti 4.01 4.10 2.82; Ti -4.01 -4.10 2.82; N -0.09 4.11 4.95; N 0.09 -4.11 4.95; Mo 1.80 -1.28 -6.08; Mo -1.80 1.28 -6.09; Mo -0.91 -5.14 -3.83; Ti -4.05 -2.06 4.89; Ti 4.05 2.06 4.89; Mo 1.81 -5.14 -3.86; Ti 1.95 4.10 4.93; Ti -1.95 -4.10 4.93; Ti -2.13 4.12 4.96; Ti 2.13 -4.12 4.96; Ti 0.00 0.00 7.02; Mo 3.63 1.29 -6.07; Mo -3.63 -1.29 -6.07; Mo -0.01 -3.86 -6.08; Mo 0.01 3.86 -6.08; N 2.05 0.00 7.02; N -2.05 0.00 7.02; N 0.04 -2.05 7.03; N -0.05 2.05 7.03; Mo -3.64 -5.14 -3.86; N 4.00 4.12 4.95; N -4.00 -4.12 4.95; Ti 2.01 2.04 7.03; Ti -2.01 -2.05 7.03; Ti 2.10 -2.04 7.08; Ti -2.10 2.04 7.08; Mo 2.73 -3.86 -6.07; Mo -2.73 3.86 -6.07; Mo 2.72 3.87 -6.08; Mo -2.72 -3.87 -6.08; Ti 4.09 0.00 7.05; Ti 0.10 -4.11 7.11; Ti -0.10 4.11 7.11; Mo 0.00 0.00 -8.37; N 4.05 2.05 7.07; N -4.05 -2.05 7.07; N 1.96 4.12 7.08; N -1.96 -4.12 7.08; N 2.14 -4.11 7.11; N -2.14 4.11 7.11; Mo 2.72 -0.04 -8.28; Mo -2.72 0.04 -8.28; Mo -0.91 2.60 -8.32; Mo 0.91 -2.60 -8.32; Mo -1.79 -2.57 -8.33; Mo 1.79 2.57 -8.33; N 0.00 0.00 9.03; Ti 4.01 4.10 7.09; Ti -4.01 -4.10 7.09; Ti -0.06 2.01 9.16; Ti 0.05 -2.01 9.16; Mo 3.63 -2.55 -8.26; Mo -3.63 2.55 -8.26; Ti 2.08 0.06 9.20; Ti -2.08 -0.06 9.20; N 2.00 2.06 9.09; N -2.00 -2.06 9.09; N 2.07 -2.01 9.25; N -2.07 2.01 9.25; Mo 0.91 5.14 -8.34; Mo 1.79 -5.14 -8.28; Mo -1.79 5.14 -8.28; N 4.09 0.00 9.21; N -0.08 4.09 9.28; N 0.08 -4.09 9.28; Ti 1.93 4.09 9.20; Ti -1.93 -4.09 9.20; Ti 2.10 -4.15 9.26; Ti -2.10 4.15 9.26; Ti 4.08 2.11 9.30; Ti -4.08 -2.11 9.30; Mo 0.93 1.28 -10.44; Mo -0.94 -1.28 -10.44; Mo 1.79 -1.40 -10.61; Mo -1.79 1.40 -10.61; N 4.00 4.11 9.29; N -4.00 -4.11 9.29; Mo 3.59 1.21 -10.40; Mo -3.59 -1.21 -10.40; Mo 2.79 -3.85 -10.35; Mo -2.79 3.85 -10.35; Mo -0.01 3.92 -10.72; Mo 0.00 -3.92 -10.72; Mo 2.80 3.85 -10.43; Mo -2.80 -3.85 -10.43"}, "run_times": ["relaxations with the learned potential PET-MAD, which propose the guest's sites, 3 runs (128 to 150 atoms): 111 to 409 s each on 16 vCPUs (AMD EPYC, Intel Xeon).", "r²SCAN relaxation, 15 runs (128 to 151 atoms): 151 to 1,219 s each on 8 vCPUs (AMD EPYC, Intel Xeon).", "r²SCAN single point, with a search for lower electronic states, in the DFT code, 2 runs (128 to 150 atoms): 35 to 75 s each on one H200.", "r²SCAN single point, with a search for lower electronic states, in the DFT code, 2 runs (128 to 150 atoms): 616 to 787 s each on 16 vCPUs (AMD EPYC).", "PBEsol stresses of the perfect crystal, for its lattice, in the DFT code (1 atoms): 5 s on 16 vCPUs (AMD EPYC).", "PBEsol single point, with a search for lower electronic states, in the DFT code, 3 runs (128 to 150 atoms): 24 to 35 s each on one H200.", "PBEsol single point, with a search for lower electronic states, in the DFT code (128 atoms): 269 s on 16 vCPUs (AMD EPYC).", "RPBE stresses of the perfect crystal, for its lattice, in the DFT code (1 atoms): 4 s on 16 vCPUs (AMD EPYC).", "RPBE single point, with a search for lower electronic states, in the DFT code, 3 runs (128 to 150 atoms): 24 to 41 s each on one H200.", "RPBE single point, with a search for lower electronic states, in the DFT code (128 atoms): 164 s on 16 vCPUs (AMD EPYC).", "r²SCAN single point, with a search for lower electronic states, in the DFT code, 8 runs (150 to 151 atoms): 42 to 78 s each on one H100.", "PBEsol single point, with a search for lower electronic states, in the DFT code, 3 runs (151 atoms): 26 to 39 s each on one H100.", "RPBE single point, with a search for lower electronic states, in the DFT code, 3 runs (151 atoms): 31 to 50 s each on one H100.", "r²SCAN relaxation (150 atoms): 21 s on one H200.", "r²SCAN relaxation, 5 runs (150 to 151 atoms): 18 to 27 s each on one H100."]}